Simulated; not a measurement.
{"formula": "LiAgMn2Cl6", "space_group": "R3", "property": "relaxed structure and formation energy", "method": {"name": "r²SCAN+U (U = 1.7 eV on Mn)", "program": "dft", "known_error": "On oxides and halides with a U in our tests, it missed measured formation enthalpies by 0.03 eV per atom and volumes by 1% on average. Its competing phases and elements may have used any of our builds. Put on one zero, their energies agreed within 0.13 meV per atom in nine of ten, but about one magnetic run in fifty ended in another state."}, "notes": ["A learned potential took the relaxation's first steps, and DFT finished it. No distortion of lower symmetry was looked for, except any that an order of spins or orbitals brings, so the crystal may be unstable against one.", "The hull is built from a list of measured and predicted phases of these elements, in the same method. Most of those were relaxed by a learned potential and then loosely by DFT, which in a few left the potential's cell as it was.", "The energies of the metals with a U, and of O₂, F₂ and Cl₂, each have a shift that is fitted to measured formation enthalpies.", "A label such as Mn1 counts that element's sites, in the structure's order.", "The formation energy is relative to bcc Li, fcc Ag, Mn's fitted energy and Cl₂'s fitted energy.", "Our list of phases has no other structure of this formula, so none was compared.", "In our tests on five chlorides and bromides, the gap in r²SCAN with a U was up to 1.5 eV too narrow.", "r²SCAN+U can choose the wrong magnetic order, or give one to a crystal that really has none."], "values": {"formation_energy_eV_per_atom": -1.501, "energy_above_hull_meV_per_atom": 21, "band_gap_eV": 3.96, "gap_is_direct": false, "least_direct_gap_eV": 4.03, "density_g_per_cm3": 3.36, "volume_Å3_per_atom": 21.62, "magnetic_order": "ferrimagnetic", "kind_of_order_is_decided_in_this_method": true, "net_moment_μB_per_formula_unit": 0.0, "dimensions_of_bonding": 3, "is_polar": true, "nearest_neighbours_Å": {"Mn–Cl": 2.52, "Li–Cl": 2.54, "Ag–Cl": 2.6}, "neighbours": {"Li": "6 Cl (3 at 2.54 and 3 at 2.64 Å) [LiCl₆ octahedron, angles 81 to 102°]", "Ag": "6 Cl (3 at 2.60 and 3 at 2.96 Å) [AgCl₆ octahedron, uneven bonds, angles 75 to 109°]", "Mn1": "6 Cl (3 at 2.52 and 3 at 2.61 Å) [MnCl₆ octahedron, angles 82 to 97°]", "Mn2": "6 Cl (3 at 2.53 and 3 at 2.58 Å) [MnCl₆ octahedron, angles 85 to 93°]", "Cl1": "2 Mn at 2.52 and 2.58 Å, 1 Li at 2.54 Å and 1 Ag at 2.96 Å", "Cl2": "2 Mn at 2.53 and 2.61 Å, 1 Ag at 2.60 Å and 1 Li at 2.64 Å"}, "shortest_distances_of_other_pairs_Å": {"Li–Mn": 3.46, "Ag–Mn": 3.61}, "lowest_mixture_of_other_formulas": [{"formula": "MnCl2", "space_group": "R-3m", "share_of_atoms": 0.45, "formation_energy_eV_per_atom": -1.637, "structure_is_from": "the Materials Project"}, {"formula": "Li2MnCl4", "space_group": "Imma", "share_of_atoms": 0.35, "formation_energy_eV_per_atom": -1.883, "structure_is_from": "the Materials Project"}, {"formula": "AgCl", "space_group": "Fm-3m", "share_of_atoms": 0.2, "formation_energy_eV_per_atom": -0.63, "structure_is_from": "the Materials Project"}], "energy_above_that_mixture_meV_per_atom": 21}, "structure": {"cell": {"a": 6.528, "c": 17.573}, "sites": [["Li", "3a", 0, 0, 0], ["Ag", "3a", 0, 0, 0.4829], ["Mn", "3a", 0, 0, 0.1967], ["Mn", "3a", 0, 0, 0.6882], ["Cl", "9b", 0.0188, 0.6774, 0.2692], ["Cl", "9b", 0.0494, 0.3479, 0.7662]], "relaxed_in": "r²SCAN+U (U = 1.7 eV on Mn)", "before_relaxation": {"source": "a calculated one from the Alexandria database", "space_group": "R3", "cell": {"a": 6.555, "c": 17.616}, "sites": [["Li", "3a", 0, 0, 0], ["Ag", "3a", 0, 0, 0.4789], ["Mn", "3a", 0, 0, 0.1974], ["Mn", "3a", 0, 0, 0.6876], ["Cl", "9b", 0.0214, 0.6813, 0.269], ["Cl", "9b", 0.0524, 0.3471, 0.7658]]}}, "notes_on_the_results": {"notes": ["Through its 6 Cl, Li shares a face with 1 Mn, edges with 3 Mn, and corners with 6 Ag and 3 Mn. Through its 6 Cl, Ag shares a face with 1 Mn, edges with 3 Mn, and corners with 6 Li and 3 Mn. Through its 6 Cl, Mn1 shares a face with 1 Li, edges with 3 Ag, and corners with 3 Li and 6 Mn (Mn–Cl–Mn 134 to 142°). Through its 6 Cl, Mn2 shares a face with 1 Ag, edges with 3 Li, and corners with 3 Ag and 6 Mn (Mn–Cl–Mn 134 to 142°).", "Its opposed Mn moments are equal, as in an antiferromagnet, and it counts as ferrimagnetic only because no symmetry relates their sites.", "Occupations of the d shells' natural orbitals, out of 1 for each spin, with U = 1.7 eV on Mn: Mn1, majority 1.00 × 3, 0.99 × 2 and minority 0.09 × 2, 0.03, 0.02 × 2; Mn2, majority 1.00 × 3, 0.99 × 2 and minority 0.09 × 2, 0.02 × 3.", "The band gap is indirect, from a point near k = (0, 0, 0.66) to Γ. At their nearest, the two edges' k-points lie 0.24 Å⁻¹ apart. Both edges of the gap belong to the spin of the negative moments. The least direct gap within one spin lies at Γ. Here k is in the reciprocal axes of the conventional cell."]}, "run_times": {"relaxation_and_ground_state": ["The learned potential PET-OMat, first guess at the structure, which DFT may not use (10 atoms): 6 s on 4 vCPUs (AMD EPYC).", "r²SCAN+U single point, 6 runs (spin-polarised): from 8 s (10 atoms, 50 k-points, light settings) to 32 s (20 atoms, 25 k-points, light settings) on 4 vCPUs (Intel Xeon), summing to 88 s.", "r²SCAN+U single point, 6 runs (spin-polarised): from 8 s (10 atoms, 6×6×6 k-mesh) to 24 s (20 atoms, 32 k-points, light settings) on 16 vCPUs (Intel Xeon), summing to 92 s.", "r²SCAN+U relaxation (10 atoms, 50 k-points, spin-polarised, 5 steps): 14 s on 16 vCPUs (Intel Xeon).", "r²SCAN+U single point with band energies, 2 runs (10 atoms, 6×6×6 k-mesh, spin-polarised): 12 s (bands at 10 k-points) and 21 s (bands at 69 k-points) on 16 vCPUs (Intel Xeon).", "Together these used 43 vCPU-minutes."]}}